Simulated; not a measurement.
{"formula": "Hf5Sn3Ge", "space_group": "P6_3/mcm", "property": "optical response and colour of a metal", "method": {"name": "r²SCAN", "program": "dft", "known_error": "In our tests on 21 metals, its reflectance near 633 nm missed the measured one by 4 percentage points in the median, but by 19 to 28 in copper, TiN and AuAl₂, and in an earlier test by 38 in VN."}, "notes": ["The spectrum is that of independent particles, without local fields or spin–orbit coupling. The free electrons' damping isn't calculated, but taken as 0.1 eV. The transitions between bands are smeared by 0.1 eV, and their lifetimes, which would smooth peaks and dips, are left out.", "A reflectance is a flat surface's at normal incidence, and the colour is that of its mirror reflection in daylight. They and ε are means over polarisations. The film is free-standing and has that mean ε, and the sunlight is AM1.5G. The sphere is far smaller than the wavelength, and a value for a range is a mean over photon energy.", "The lowest plasmon is taken as the first energy at which ε₁ rises through zero with an ε₂ under 2, or under 5 if that zero is sharp. The strongest peak of energy loss can lie far higher. Over 8 eV ε₁ often grazes zero, so the plasmon can be many eV wide, and another zero could have counted. Its energy hasn't been tested against measurement."], "structure": {"cell": {"a": 8.602, "c": 5.813}, "sites": [["Hf", "4d", "1/3", "2/3", 0], ["Hf", "6g", 0.264, 0, 0.25], ["Sn", "6g", 0.6063, 0, 0.25], ["Ge", "2b", 0, 0, 0]], "relaxed_in": "r²SCAN", "starting_structure": "a guess, made by putting other elements into another crystal's structure, and relaxing or resizing it with learned potentials"}, "values": {"unscreened_plasma_energy_of_free_electrons_eV": 3.12, "least_unscreened_plasma_energy_over_polarisations_eV": 2.49, "polarisation_of_plasmon_and_onset": "along c", "lowest_plasmon_eV": 17.49, "interband_onset_eV": null, "reflectance_percent": {"450 nm": 46, "550 nm": 50, "633 nm": 51, "650 nm": 51}, "permittivity_at_633_nm": {"ε1": 6.6, "ε2": 21}, "interband_ε2": {"0.5 eV": 37, "0.75 eV": 27, "1 eV": 24, "1.25 eV": 22, "1.5 eV": 19, "2 eV": 21, "3 eV": 15, "5 eV": 13}, "colour_CIELAB": {"L*": 76, "a*": -1, "b*": 4, "C*": 4}, "sunlight_absorbed_by_an_opaque_piece_percent": 48, "daylight_through_a_10_nm_film_percent": 23, "width_of_hyperbolic_range_eV": 0.0, "absorption_of_a_small_sphere_in_water_um2_per_um3": {"400 to 700 nm": 12, "700 to 1350 nm": 5.2}, "mean_interband_ε2_from_800_to_2500_nm": 25}, "ground_state": {"method": "r²SCAN", "program": "dft", "energy_above_hull_meV_per_atom": 0, "magnetic_order": "none"}, "notes_on_the_results": {"notes": ["The free electrons' plasma energy is 3.12 eV (2.5 across c and 4.1 along c). The plasmon is given for light polarised along c, where the crystal conducts best. That polarisation's ε₁ first rises through zero at 1.25 eV, but with an ε₂ of 22 that is too damped to count as a plasmon. The lowest zero that is sharp, or has little loss, is the plasmon at 17.49 eV.", "For light polarised along c, the ε₂ of the transitions between bands is already over 1 at 0.3 eV, the lowest energy that is looked at, so no onset is given. A clear window, in which it stays under 1 just above the plasmon, is looked for only where the plasmon lies under 5 eV.", "At 633 nm, depending on the polarisation, it reflects 49% across c and 55% along c, a contrast of 6 points.", "The absorption of a small sphere of it in water has no strong, clear peak between 0.5 and 5 eV, but rises to 41 μm² per μm³ by 5 eV. The sphere's plasmon needs ε₁ near −3.5 and a small ε₂.", "From 4.11 eV to 4.91 eV, ε₁ is negative for one polarisation and positive for another, and that is the widest of several such stretches. But to count as hyperbolic it has to be larger in size than ε₂ in both, and no such range is 0.05 eV wide. Within that stretch it comes nearest at 4.28 eV, where ε is 2.0 + 12i across c and −2.0 + 14i along c."]}, "run_times": {"this_property": ["r²SCAN single point with independent-particle optics (18 atoms, 200 k-points, 344 bands, k·p interpolation between the k-points): 5.7 min on 4 vCPUs (Intel Xeon)."]}}